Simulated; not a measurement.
{"formula": "SrMg4Ge2", "space_group": "P4_2/mnm", "property": "surface energy and work function", "of": {"face": "(1 0 0)", "termination": "half a plane of Sr, with Mg at 0.76 Å beneath it as cut"}, "method": {"name": "r²SCAN on a slab", "program": "dft", "known_error": "In our r²SCAN tests, work functions were 0.2 eV too low on average and up to 0.7 (37 faces of 16 crystals), and five elements' mean surface energies within 21% of measurement; compounds' are untested."}, "notes": ["The surface stress is rough: in our test on one face of a metal, it went from 0.8 to 1.9 N/m with the mesh and the thickness.", "The cut leaves half of one plane on each side, and a face that ends in a whole plane can have very different values.", "The cut breaks 16.0 Mg–Mg (3.13 to 3.19 Å), 16.0 Sr–Mg (3.70 to 3.81 Å), 8.0 Sr–Ge (3.39 to 3.48 Å) and 5.3 Mg–Ge (2.80 Å) bonds per nm², for the two new faces together.", "The slab is bare and stoichiometric. A learned potential (PET-OMat) chose its cut and starting positions, from which r²SCAN relaxed it. A reconstruction may have been missed, and no other thickness was tried."], "values": {"surface_energy_J_per_m2": 0.92, "work_function_eV": 3.18, "tensile_surface_stress_averaged_over_directions_N_per_m": 0.3, "outer_atoms_move_out_from_slab_middle_A": {"Sr": -0.21}}, "structure": {"cell": {"a": 8.601, "c": 4.348}, "sites": [["Sr", "2a", 0, 0, 0], ["Mg", "8i", 0.1635, 0.588, 0], ["Ge", "4f", 0.2862, 0.2862, 0]], "relaxed_in": "r²SCAN", "starting_structure": "a calculated one from the Alexandria database", "slab": {"atoms": 56, "thickness_A": 17.2, "surface_cell": {"a": 4.35, "b": 17.2, "gamma": 90.0}}}, "ground_state": {"method": "r²SCAN", "program": "dft", "energy_above_hull_meV_per_atom": 34, "magnetic_order": "none"}, "notes_on_the_results": {"notes": ["Another cut of this face gives 0.92 J/m², as the mean of its two sides."]}, "run_times": {"this_property": ["The learned potential PET-OMat, first guess at the structure, which DFT may not use (14 atoms): 14 s on 4 vCPUs (Intel Xeon).", "The learned potential PET-OMat, screening and relaxations of candidate slabs, 5 runs: from 48 s (at most 112 atoms, 1 face) to 3.7 min (at most 112 atoms, 11 faces) on 16 vCPUs, summing to 8.6 min.", "r²SCAN relaxation in a fixed cell, 5 runs (cell with vacuum): from 43 s (28 atoms, 27 k-points, 4 steps) to 2.9 min (56 atoms, 27 k-points, 6 steps) on 16 vCPUs, summing to 7.3 min.", "r²SCAN single point, 10 runs: from 33 s (14 atoms, 728 k-points) to 3.9 min (56 atoms, 30 k-points, cell with vacuum) on 16 vCPUs, summing to 14 min.", "Together these used 8.1 vCPU-hours.", "These runs were for 5 cuts of its faces together."]}}